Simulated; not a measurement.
{"formula": "RbW3Cl9", "space_group": "P-3", "property": "surface energy and band edges", "of": {"face": "(0 0 0 1)", "termination": "Rb, with 6 Cl at 1.05 Å beneath it as cut"}, "method": {"name": "r²SCAN+U (U = 3 eV on W) on a slab, with HSE06 for the band edges that are marked so", "program": "dft", "known_error": "Magnets with a gap are untested, and on ten faces of other crystals ionisation energies were on average 0.8 eV too low in r²SCAN and 0.4 eV off in HSE06, and up to 1.7 and 1.1 too low. No slab in those tests had a U."}, "notes": ["The slab was started in the crystal's magnetic order, and no other was tried at the face.", "The moments are sizes, for each element's outermost atoms, however deep those lie. Each is within a sphere whose radius is about 0.4 of its atom's shortest bond, so a change in that bond at the face changes the value by that alone.", "The cut breaks 7.7 Rb–Cl (3.39 to 3.46 Å) bonds per nm², for the two new faces together.", "In the slab's middle, the orbitals that have a U started from the crystal's own filling. Near its faces they went on from a thinner slab's, which had started from that too. The free atoms were slightly shaken. The outer ions' other fillings weren't searched, and one may lie lower.", "The slab is bare and stoichiometric. A learned potential (PET-OMat) chose its cut and starting positions, from which r²SCAN+U relaxed it, with its middle held. A reconstruction may have been missed.", "The remaining notes are on the crystal's structure and ground state.", "The gap in r²SCAN+U may be too narrow, but a U on Mo or W can also open a gap in a crystal that is really a metal.", "The magnetic orders were compared without spin–orbit coupling, which is strong on W, and can change which is lowest.", "r²SCAN+U can choose the wrong magnetic order, or give one to a crystal that really has none."], "caution": "Some of these results are doubtful; see the notes after them.", "structure": {"cell": {"a": 9.483, "c": 8.737}, "sites": [["Rb", "2d", "1/3", "2/3", 0.0667], ["W", "6g", 0.0231, 0.2019, 0.6465], ["Cl", "6g", 0.0251, 0.2204, 0.1788], ["Cl", "6g", 0.0446, 0.42, 0.807], ["Cl", "6g", 0.1695, 0.7534, 0.5005]], "relaxed_in": "r²SCAN+U (U = 3 eV on W)", "starting_structure": "a measured one from the Crystallography Open Database", "slab": {"atoms": 78, "thickness_A": 26.2, "surface_cell": {"a": 9.48, "b": 9.5, "gamma": 120.1}}}, "values": {"surface_energy_J_per_m2": 0.088, "ionisation_energy_eV": 6.41, "electron_affinity_eV": 4.29, "ionisation_energy_hse06_eV": 5.67, "electron_affinity_hse06_eV": 4.26, "gap_at_face_eV": 2.12, "tensile_surface_stress_averaged_over_directions_N_per_m": -0.1, "outer_atoms_move_out_from_slab_middle_A": {"Rb": -1.05}, "moment_within_spheres_of_topmost_atoms_μB": {"W": 1.56}, "their_moment_within_spheres_in_the_crystal_μB": {"W": 1.57}}, "ground_state": {"method": "r²SCAN+U", "program": "dft", "energy_above_hull_meV_per_atom": 142, "magnetic_order": "ferrimagnetic"}, "notes_on_the_results": {"notes": ["Relaxing moves Rb atoms by up to 1.0 Å, so the values are of a face that has rearranged, and may no longer end as it was cut.", "The face is weakly bound and r²SCAN+U lacks long-range dispersion forces, so its surface energy may be too low.", "In HSE06 the crystal and the slab may have their open shells in different states, so its band edges are less sure.", "The values leave out spin–orbit coupling, which takes the crystal's gap from 2.12 to 1.92 eV, and can move both band edges.", "The remaining notes are on the crystal's structure and ground state.", "Its volume ends 8% larger than in the measured structure from which it began, which is beyond the usual error.", "The lowest calculated mixture of competing phases rests on the fitted energy of W, with which that metal's compounds are usually off by 0.1 eV for each of its atoms, and seldom by over 0.3. Alloys and other metal-rich compounds of W are left out in r²SCAN+U, and one of them might lower the mixture.", "Its opposed W moments are equal, as in an antiferromagnet, and it counts as ferrimagnetic only because the cell that was calculated lacks the symmetry that relates their sites in the structure that is given.", "In its magnetic order, a distortion shifts atoms by up to 0.10 Å, which is averaged out in the structure that is given.", "A U works against bonds between atoms of Mo or W, and favours moments in their place: in our tests with r²SCAN, it removed the pairs of MoO₂'s measured structure, and took the real La₂Mo₂O₇ from 9 to 67 meV per atom above the hull. Here such atoms have moments and lie near enough to bond, so those moments, the structure and any gap may be false, and the crystal may seem more stable than it is."]}, "run_times": {"this_property": ["The learned potential PET-OMat, first guess at the structure, which DFT may not use (26 atoms): 13 s on 4 vCPUs (Intel Xeon).", "The learned potential PET-OMat, screening and relaxations of candidate slabs, 4 runs: from 69 s (at most 96 atoms, 1 face) to 5.2 min (at most 200 atoms, 3 faces) on 16 vCPUs (AMD EPYC), summing to 12 min.", "r²SCAN+U relaxation in a fixed cell, 8 runs (spin-polarised): from 99 s (26 atoms, 30 k-points, 7 steps) to 4.4 min (78 atoms, 4 k-points, cell with vacuum, 7 steps) on 16 vCPUs (Intel Xeon), summing to 21 min.", "r²SCAN+U single point, 10 runs (spin-polarised): from 28 s (26 atoms, 30 k-points) to 3.9 min (78 atoms, 9 k-points, cell with vacuum) on 16 vCPUs, summing to 16 min.", "r²SCAN+U single point with band energies, 3 runs (spin-polarised): from 31 s (26 atoms, 18 k-points, bands at 1 k-point) to 9.5 min (78 atoms, 9 k-points, bands at 17 k-points, cell with vacuum) on 16 vCPUs (Intel Xeon), summing to 18 min.", "HSE06 single point with band energies, 2 runs (26 atoms, 18 k-points, bands at 8 k-points, spin-polarised): 2.8 to 3.7 min each on 32 vCPUs (Intel Xeon).", "PBEsol+U single point, 2 runs (26 atoms, 8 k-points, spin-polarised): 35 to 45 s each on 4 vCPUs (Intel Xeon).", "PBEsol+U search for the lowest filling of the orbitals (26 atoms, 8 k-points, spin-polarised, light settings): 73 s on 4 vCPUs (Intel Xeon).", "HSE06 single point, 2 runs (52 atoms, 4 k-points, spin-polarised, cell with vacuum): 48 to 60 min each on 32 vCPUs (Intel Xeon).", "Together these used 79 vCPU-hours.", "These runs were for 3 cuts of its faces together."]}}